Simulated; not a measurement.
{"formula": "YAu4In", "space_group": "P4/mmm", "property": "electric field gradients and quadrupole couplings", "method": {"name": "r²SCAN", "program": "dft", "known_error": "These runs use's own PAW data, which differ from the ground state's."}, "notes": ["The gradients are for atoms at rest. Vzz is the tensor's principal value of largest size. A coupling is the size of eQVzz/h, for the isotope's tabulated quadrupole moment Q (Stone, IAEA, INDC(NDS)-0833, 2021). A site's number counts its element's sites in the structure's order.", "Spin–orbit coupling is left out, which can move the gradients at and beside Au and In. In our tests it moved some heavy elements' by next to nothing, and Bi's in Bi₂Se₃ by over half."], "caution": "Some of these results are doubtful; see the notes after them.", "structure": {"cell": {"a": 3.691, "c": 8.911}, "sites": [["Y", "1a", 0, 0, 0], ["Au", "2g", 0, 0, 0.3373], ["Au", "2h", 0.5, 0.5, 0.1714], ["In", "1d", 0.5, 0.5, 0.5]], "relaxed_in": "r²SCAN", "starting_structure": "a calculated one from the Alexandria database"}, "values": {"sites": {"Y": {"Vzz_1e21_V_per_m2": -3.65, "asymmetry": 0.09}, "Au1": {"Vzz_1e21_V_per_m2": -10.3, "asymmetry": 0.0, "Vzz_axis": "along c (along its bonds to Au and Y)", "isotope": "197Au", "quadrupole_coupling_size_MHz": 137, "highest_NQR_line_MHz": 68.3}, "Au2": {"Vzz_1e21_V_per_m2": -12.7, "asymmetry": 0.01, "Vzz_axis": "along c (along its bonds to Au and In)", "isotope": "197Au", "quadrupole_coupling_size_MHz": 169, "highest_NQR_line_MHz": 84.3}, "In": {"Vzz_1e21_V_per_m2": -4.54, "asymmetry": 0.06, "isotope": "115In", "quadrupole_coupling_size_MHz": 84.7, "highest_NQR_line_MHz": 14.1}}}, "ground_state": {"method": "r²SCAN", "program": "dft", "energy_above_hull_meV_per_atom": 90, "magnetic_order": "none"}, "notes_on_the_results": {"notes": ["By Löwdin's projections in the DFT code, Au1's d orbitals hold 9.70 electrons, and dxy + dx²−y² − (dxz + dyz)/2 − dz² is +0.02, with z along the axis of Vzz; Au2's d orbitals hold 9.64 electrons, and dxy + dx²−y² − (dxz + dyz)/2 − dz² is +0.02, with z along the axis of Vzz. These counts move charge from anions to cations, so they compare only between sites with like neighbours, and to about 0.03 electron. A positive imbalance makes Vzz more positive, but uneven p orbitals, which aren't counted, often outweigh it.", "The gradient at Au1 and Au2 is less sure than the known error says. Those of linear gold(I) were 11 to 38% too small, and those of square-planar gold(III) up to 1.9 mm/s off, most of all where the measured one is near zero.", "At Y and In, a coarser mesh of k-points may change the gradient by up to a quarter, or by 0.04 × 10²¹ V/m² where it is small.", "The remaining notes are on the crystal's structure and ground state.", "The crystal's relaxation began in space group P-1 with 6 atoms in the primitive cell, and ended within 0.03 Å of the higher symmetry of space group P4/mmm."]}, "run_times": {"this_property": ["r²SCAN single point with electric field gradients (6 atoms, 3,168 k-points): 57 s on 16 vCPUs (Intel Xeon).", "r²SCAN single point with electric field gradients on a coarser k-mesh as a check (6 atoms, 1,440 k-points): 2.4 min on 4 vCPUs (Intel Xeon).", "r²SCAN single point (6 atoms, 720 k-points): 31 s on 16 vCPUs (Intel Xeon).", "Together these used 33 vCPU-minutes."]}}